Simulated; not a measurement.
{"formula": "Y3PtGa3Sn2", "space_group": "P-62m", "property": "plasma frequency and Fermi velocity", "method": {"name": "r²SCAN", "program": "The DFT code and BoltzTraP2 26.3.1", "known_error": "In our tests on 28 metals, its plasma frequencies missed the measured ones by 13% in the median and were mostly too high, most of all in the magnets Fe and FeSn, at 1.7 and 2.6 times the measured."}, "notes": ["BoltzTraP2 interpolated the bands from 231 irreducible k-points. The sums over the Fermi surface are at 300 K, without spin–orbit coupling. The plasma frequency is Drude's, unscreened. All electrons are taken to have one mean free path λ, which isn't calculated. Correlations that make electrons heavier are left out."], "values": {"plasma_frequency_eV": 3.61, "rms_fermi_velocity_1e5_m_per_s": 5.12, "resistivity_times_mean_free_path_1e-16_ohm_m2": 20.6, "lowest_plasma_frequency_eV": 3.45, "highest_plasma_frequency_eV": 3.68, "resistivity_times_mean_free_path_along_best_axis_1e-16_ohm_m2": 20.1, "resistivity_times_mean_free_path_along_worst_axis_1e-16_ohm_m2": 20.9}, "structure": {"cell": {"a": 7.3, "c": 4.323}, "sites": [["Y", "3f", 0.3914, 0, 0], ["Pt", "1a", 0, 0, 0], ["Ga", "3g", 0.7766, 0, 0.5], ["Sn", "2d", "1/3", "2/3", 0.5]], "relaxed_in": "r²SCAN", "starting_structure": "a calculated one from the Alexandria database"}, "ground_state": {"method": "r²SCAN", "program": "dft", "energy_above_hull_meV_per_atom": 87, "magnetic_order": "none"}, "notes_on_the_results": {"notes": ["The plasma frequency is 3.68 eV in the ab plane and 3.45 along c, with a root mean square of 3.61. On their own k-mesh, these sums have 0.42 states per eV and atom at the Fermi level.", "The resistivity times λ is 20.9 × 10⁻¹⁶ Ω m² in the ab plane and 20.1 along c, with a harmonic mean of 20.6."]}, "run_times": {"this_property": ["r²SCAN single point with band energies, 2 runs (9 atoms, 324 k-points): 20 s (bands at 48 k-points) and 26 s (bands at 96 k-points) on 4 vCPUs (AMD EPYC).", "r²SCAN single point with band energies, 3 runs (9 atoms, 324 k-points): from 13 s (bands at 231 k-points) to 26 s (bands at 320 k-points) on 16 vCPUs, summing to 59 s.", "BoltzTraP2, band interpolation and Boltzmann transport, 3 runs (9 atoms): from 4 s (4 bands, 48 irreducible k-points) to 5 s (4 bands, 231 irreducible k-points) on 4 vCPUs (AMD EPYC), summing to 14 s.", "Together these used 20 vCPU-minutes."]}}